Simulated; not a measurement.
{"material": "amorphous La₀.₉Be₀.₁O₀.₈₈N₀.₃₈ on GaN", "family": "amorphous insulators on GaN and silicon carbide", "design": {"channel": "GaN", "host": "La", "guest": "Be", "share": 0.1, "nitrogen": 0.3}, "what": "one cell of amorphous La₀.₉Be₀.₁O₀.₈₈N₀.₃₈", "formula": "Be4La38N16O37", "method": "Quenched from the melt with the learned potential PET-MAD, which also gave the vibrations, and relaxed with its cell in r²SCAN (our DFT code). The gap with vibrations is from one snapshot, so its difference from the gap at rest is noisy. A gap is at Γ. It passes over one filled level for every 20 anions, and up to as many empty ones that are spread over fewer than ten atoms. The optical permittivity is from r²SCAN in VASP.", "check_against_measurements": {"summary": "Barriers for holes were compared with 18 photoemission values from three groups, mostly of simple oxides on GaN. A change of insulator within one group's values was 0.63 eV off, against 1.03 eV for predicting no change, but among the metal oxides alone it was hardly better than predicting no change. Barriers for electrons failed the same check (1.6 eV off, no better than no change), and oxynitrides, the interface's own dipole and the other properties are unchecked.", "properties": {"barrier for holes": {"bar": "missed, with an error in a change of 0.63 eV, where 0.5 was allowed and predicting no change gives 1.03", "least_change_taken_as_resolved": "0.65 eV"}}, "failed": {"barrier for electrons": "an error in a change of 1.63 eV, against a bar of 0.50 and 1.60 for predicting no change"}}, "known_limit": "Against 12 measured cases on GaN and SiC, ten of this method's conduction edges were within about 0.8 eV, as often high as low. MgO's was about 3 eV too low, and that of an oxide of Al and Ti 1.5 eV too high. So a change in the barrier for electrons between insulators was no better than predicting none.", "caveats": ["By our own rule, a cell is partly crystallised if its cations' strongest Bragg peak is over half a perfect crystal's. Glassy ones have 0.15 to 0.4 of it, and some lie between.", "The hybrid's gaps of these glasses can miss those of real films by about 2 eV either way. Silica's is 9.9 eV against a measured 8.9 (Afanas'ev and Stesmans, 2000), and MgO's barriers on GaN are 2.3 eV for holes and 0.1 for electrons, against a measured 1.2 and 2.8 (Supardan and colleagues, 2019)."], "quench_ps": 14.1, "partly_crystallised": false, "density_g_cm3": 5.85, "optical_permittivity_zz": 4.793, "gap_ev": {"r2scan": 2.326, "hse06": 3.045, "dielectric_dependent_pbe0": 3.474, "dielectric_dependent_pbe0_with_vibrations": 3.244}, "cations": {"Be": {"anions_around": 2.75, "median_bond_angstrom": 1.66}, "La": {"anions_around": 5.684, "median_bond_angstrom": 2.476}}, "largest_force_left_ev_angstrom": 0.05, "structure_from_learned_potential": {"lattice_angstrom": [[11.994, 0.0, 0.0], [0.0, 11.994, 0.0], [0.0, 0.0, 11.994]], "sites_fractional": [["O", 0.2103, 0.0778, 0.467], ["O", 0.1739, 0.6196, 0.7126], ["La", 0.9305, 0.0602, 0.8299], ["La", 0.0047, 0.6011, 0.6235], ["La", 0.7068, 0.9231, 0.9608], ["N", 0.8658, 0.0433, 0.0211], ["La", 0.2021, 0.3993, 0.4821], ["La", 0.2862, 0.6835, 0.5583], ["La", 0.411, 0.8888, 0.7551], ["La", 0.6204, 0.0677, 0.6271], ["La", 0.2161, 0.6396, 0.037], ["Be", 0.4346, 0.244, 0.7337], ["O", 0.6951, 0.1443, 0.4648], ["O", 0.5098, 0.3966, 0.231], ["La", 0.5255, 0.9615, 0.2093], ["La", 0.7546, 0.3816, 0.8008], ["La", 0.0056, 0.3123, 0.7007], ["N", 0.4699, 0.6817, 0.6882], ["O", 0.7774, 0.347, 0.3364], ["N", 0.327, 0.1716, 0.0673], ["N", 0.1988, 0.3452, 0.2736], ["La", 0.864, 0.2378, 0.4769], ["La", 0.9844, 0.9148, 0.1143], ["O", 0.3823, 0.534, 0.9549], ["N", 0.625, 0.5067, 0.8749], ["Be", 0.0987, 0.3075, 0.2024], ["O", 0.1784, 0.8285, 0.4263], ["O", 0.7319, 0.0082, 0.7769], ["La", 0.6415, 0.4699, 0.0829], ["N", 0.4306, 0.1158, 0.7366], ["N", 0.2539, 0.9016, 0.6571], ["Be", 0.1941, 0.4772, 0.2283], ["La", 0.9213, 0.4521, 0.2415], ["La", 0.7797, 0.5086, 0.4872], ["La", 0.2645, 0.1328, 0.2672], ["O", 0.6073, 0.5762, 0.4489], ["La", 0.055, 0.9616, 0.5015], ["O", 0.697, 0.7622, 0.8542], ["N", 0.1908, 0.3176, 0.6769], ["La", 0.5932, 0.7673, 0.5157], ["La", 0.7538, 0.7108, 0.2331], ["La", 0.7795, 0.985, 0.3597], ["La", 0.4548, 0.5745, 0.318], ["O", 0.5869, 0.6334, 0.1726], ["O", 0.6461, 0.8438, 0.3227], ["O", 0.0016, 0.8021, 0.6304], ["O", 0.3027, 0.5376, 0.1954], ["O", 0.1296, 0.5863, 0.4685], ["O", 0.9292, 0.8492, 0.8574], ["N", 0.5594, 0.3141, 0.9887], ["N", 0.4569, 0.3636, 0.7706], ["N", 0.3642, 0.4991, 0.5107], ["O", 0.3387, 0.9441, 0.2336], ["La", 0.5914, 0.2419, 0.3214], ["La", 0.2789, 0.9344, 0.0485], ["O", 0.9205, 0.4912, 0.7817], ["O", 0.0016, 0.1197, 0.6442], ["La", 0.1384, 0.1807, 0.9964], ["O", 0.0905, 0.5463, 0.1922], ["N", 0.9085, 0.2635, 0.8847], ["N", 0.5078, 0.9498, 0.0102], ["O", 0.1462, 0.7958, 0.128], ["La", 0.3468, 0.9364, 0.4476], ["La", 0.8548, 0.6644, 0.9312], ["O", 0.7959, 0.6534, 0.6093], ["O", 0.2961, 0.789, 0.9117], ["La", 0.4787, 0.1407, 0.9444], ["O", 0.7274, 0.3626, 0.6117], ["O", 0.0526, 0.6359, 0.9357], ["O", 0.815, 0.7937, 0.0739], ["O", 0.7356, 0.9189, 0.5414], ["O", 0.9272, 0.8539, 0.2937], ["O", 0.1322, 0.048, 0.1416], ["O", 0.5008, 0.9278, 0.5796], ["La", 0.5164, 0.6665, 0.8816], ["La", 0.2755, 0.4581, 0.7936], ["O", 0.4514, 0.1083, 0.3382], ["La", 0.0743, 0.7112, 0.316], ["N", 0.8384, 0.5091, 0.0743], ["La", 0.8205, 0.2077, 0.0805], ["O", 0.192, 0.3856, 0.9596], ["La", 0.8137, 0.8268, 0.693], ["La", 0.2205, 0.1032, 0.6899], ["La", 0.5212, 0.4942, 0.6249], ["Be", 0.5319, 0.3994, 0.8818], ["N", 0.1378, 0.0275, 0.8663], ["O", 0.8845, 0.6123, 0.3479], ["N", 0.9984, 0.2917, 0.1307], ["O", 0.9744, 0.4037, 0.5243], ["La", 0.0015, 0.4354, 0.9693], ["O", 0.4243, 0.7504, 0.4229], ["O", 0.9369, 0.0848, 0.4017], ["La", 0.3693, 0.3739, 0.0861], ["La", 0.1221, 0.8163, 0.801], ["O", 0.6768, 0.1034, 0.2152]]}, "structure_after_r2scan": {"lattice_angstrom": [[11.541, 0.293, 0.021], [0.293, 12.521, 0.321], [0.021, 0.321, 12.057]], "sites_fractional": [["O", 0.2082, 0.0481, 0.4546], ["O", 0.2067, 0.5707, 0.7101], ["La", 0.9122, 0.0672, 0.8284], ["La", 0.0177, 0.6032, 0.6531], ["La", 0.6972, 0.9167, 0.9667], ["N", 0.8391, 0.041, 0.025], ["La", 0.2158, 0.4089, 0.4832], ["La", 0.2945, 0.6741, 0.5649], ["La", 0.4111, 0.8973, 0.7487], ["La", 0.6107, 0.063, 0.6267], ["La", 0.225, 0.646, 0.0469], ["Be", 0.3769, 0.2379, 0.701], ["O", 0.7042, 0.1561, 0.4847], ["O", 0.5256, 0.4115, 0.2282], ["La", 0.5265, 0.0462, 0.1897], ["La", 0.7718, 0.3959, 0.8171], ["La", 0.0463, 0.3128, 0.7228], ["N", 0.4816, 0.6846, 0.677], ["O", 0.7884, 0.3646, 0.3626], ["N", 0.3231, 0.1695, 0.0559], ["N", 0.197, 0.3551, 0.2695], ["La", 0.8931, 0.2306, 0.49], ["La", 0.9767, 0.919, 0.1289], ["O", 0.3452, 0.4904, 0.0053], ["N", 0.5685, 0.4886, 0.8459], ["Be", 0.0932, 0.3249, 0.2011], ["O", 0.1862, 0.8062, 0.4226], ["O", 0.7151, 0.9975, 0.7803], ["La", 0.6038, 0.4813, 0.0565], ["N", 0.4105, 0.1016, 0.7178], ["N", 0.2522, 0.8891, 0.654], ["Be", 0.1784, 0.4841, 0.2287], ["La", 0.8839, 0.4558, 0.217], ["La", 0.8108, 0.5142, 0.4902], ["La", 0.2252, 0.1269, 0.2781], ["O", 0.6446, 0.6051, 0.4176], ["La", 0.0511, 0.9237, 0.4884], ["O", 0.6944, 0.7491, 0.8634], ["N", 0.2466, 0.2872, 0.6535], ["La", 0.6052, 0.751, 0.5342], ["La", 0.7181, 0.7283, 0.2527], ["La", 0.7795, 0.0024, 0.3674], ["La", 0.4582, 0.5785, 0.3235], ["O", 0.5836, 0.6382, 0.1634], ["O", 0.6369, 0.9004, 0.2903], ["O", 0.009, 0.795, 0.6501], ["O", 0.2588, 0.5758, 0.2492], ["O", 0.1169, 0.5886, 0.4814], ["O", 0.9203, 0.8528, 0.867], ["N", 0.6026, 0.2927, 0.9757], ["N", 0.4603, 0.3168, 0.7691], ["N", 0.3862, 0.4991, 0.4984], ["O", 0.3504, 0.9739, 0.2454], ["La", 0.6034, 0.2747, 0.3502], ["La", 0.2957, 0.9339, 0.0587], ["O", 0.9443, 0.4832, 0.7887], ["O", 0.9893, 0.149, 0.6506], ["La", 0.1249, 0.1677, 0.9914], ["O", 0.072, 0.5288, 0.1569], ["N", 0.9062, 0.2524, 0.8796], ["N", 0.5014, 0.974, 0.0081], ["O", 0.1435, 0.7973, 0.1278], ["La", 0.3571, 0.9105, 0.4344], ["La", 0.8663, 0.6783, 0.9592], ["O", 0.8031, 0.6591, 0.611], ["O", 0.3138, 0.7833, 0.9196], ["La", 0.47, 0.151, 0.9117], ["O", 0.7204, 0.399, 0.6227], ["O", 0.0669, 0.6428, 0.927], ["O", 0.8194, 0.7905, 0.0954], ["O", 0.7537, 0.922, 0.5455], ["O", 0.9441, 0.8628, 0.3221], ["O", 0.1284, 0.0376, 0.1424], ["O", 0.5076, 0.9205, 0.5709], ["La", 0.5141, 0.6661, 0.8588], ["La", 0.3028, 0.4373, 0.8192], ["O", 0.432, 0.1914, 0.2884], ["La", 0.0769, 0.6919, 0.3145], ["N", 0.8103, 0.4924, 0.0331], ["La", 0.7997, 0.2155, 0.0655], ["O", 0.1579, 0.3392, 0.8941], ["La", 0.8128, 0.8244, 0.7033], ["La", 0.2085, 0.0885, 0.659], ["La", 0.5297, 0.4669, 0.6394], ["Be", 0.5405, 0.3605, 0.8679], ["N", 0.1266, 0.0215, 0.8588], ["O", 0.8849, 0.6102, 0.3178], ["N", 0.9954, 0.2969, 0.1279], ["O", 0.9943, 0.3935, 0.5476], ["La", 0.0185, 0.4433, 0.9758], ["O", 0.437, 0.7377, 0.4272], ["O", 0.953, 0.0843, 0.4035], ["La", 0.3693, 0.3302, 0.1376], ["La", 0.1222, 0.8315, 0.8168], ["O", 0.6894, 0.1501, 0.2403]]}, "run_times": ["r²SCAN and HSE06 on the channel's crystal in our DFT code (4 atoms): 11 s on 16 vCPUs (Intel Xeon).", "melt, quench and vibrations of the glass with PET-MAD, 6 runs (95 atoms): 793 to 861 s each on 4 vCPUs (Intel Xeon).", "r²SCAN relaxation of the glass in our DFT code, 6 runs (95 atoms): 405 to 905 s each on 16 vCPUs (Intel Xeon).", "levels of the glass in our DFT code, once with HSE06 and twice with dielectric-dependent PBE0, 6 runs (95 atoms): 478 to 584 s each on 16 vCPUs (Intel Xeon).", "melt and quench of the insulator on the channel with PET-MAD, 10 runs (282 atoms): 1,206 to 2,234 s each on 16 vCPUs (AMD EPYC).", "r²SCAN relaxation of the stack in our DFT code, 10 runs (372 atoms): 878 to 3,690 s each on 16 vCPUs (Intel Xeon)."]}